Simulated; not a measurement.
{"formula": "KBiSnS3", "space_group": "P2_1/m", "property": "electric field gradients and quadrupole couplings", "method": {"name": "r²SCAN+rVV10", "program": "dft", "known_error": "In our tests on 74 crystals, 83 quadrupole couplings of various elements lay typically 10% from the measured ones, and within 25% four times in five, though small ones can be far off."}, "notes": ["The gradients are for atoms at rest. Vzz is the tensor's principal value of largest size. A coupling is the size of eQVzz/h, for the isotope's tabulated quadrupole moment Q (Stone, IAEA, INDC(NDS)-0833, 2021, and for Bi arXiv:2503.19488). A site's number counts its element's sites in the structure's order. The gradients are calculated with harder PAW data than usual, which can change the gradients at elements other than Bi by about a tenth.", "Spin–orbit coupling is left out, which can move the gradients at and beside Bi and Sn. In our tests it moved some heavy elements' by next to nothing, and Bi's in Bi₂Se₃ by over half.", "The remaining notes are on the crystal's structure and ground state.", "Without spin–orbit coupling, the gap in r²SCAN+rVV10 of a compound of Pb, Bi or Po can be far wider than the real one, as it is in PbTe and Bi₂Te₃.", "With spin–orbit coupling a gap in r²SCAN+rVV10 is usually too narrow, so it needn't be nearer the real one than the gap without."], "caution": "The crystal's structure or ground state is in some doubt; see the notes after the results.", "structure": {"cell": {"a": 7.549, "b": 3.987, "c": 11.629, "beta": 106.46}, "sites": [["K", "2e", 0.079, 0.25, 0.18], ["Bi", "2e", 0.5667, 0.25, 0.1509], ["Sn", "2e", 0.3012, 0.25, 0.5435], ["S", "2e", 0.254, 0.25, 0.95], ["S", "2e", 0.5846, 0.25, 0.7362], ["S", "2e", 0.8516, 0.25, 0.3722]], "relaxed_in": "r²SCAN+rVV10", "starting_structure": "a calculated one from the Alexandria database"}, "values": {"sites": {"K": {"Vzz_1e21_V_per_m2": -1.36, "asymmetry": 0.43, "isotope": "39K", "quadrupole_coupling_size_MHz": 1.99, "highest_NQR_line_MHz": 1.03}, "Bi": {"Vzz_1e21_V_per_m2": 3.57, "asymmetry": 0.25, "Vzz_axis": "towards a neighbouring S", "isotope": "209Bi", "quadrupole_coupling_size_MHz": 36.4, "highest_NQR_line_MHz": 6.03}, "Sn": {"Vzz_1e21_V_per_m2": -16.9, "asymmetry": 0.23}, "S1": {"Vzz_1e21_V_per_m2": 1.4, "asymmetry": 0.68, "isotope": "33S", "quadrupole_coupling_size_MHz": 2.34, "highest_NQR_line_MHz": 1.26}, "S2": {"Vzz_1e21_V_per_m2": 1.68, "asymmetry": 0.14, "isotope": "33S", "quadrupole_coupling_size_MHz": 2.81, "highest_NQR_line_MHz": 1.41}, "S3": {"Vzz_1e21_V_per_m2": 4.24, "asymmetry": 0.41, "isotope": "33S", "quadrupole_coupling_size_MHz": 7.11, "highest_NQR_line_MHz": 3.65}}}, "ground_state": {"method": "r²SCAN+rVV10", "program": "dft", "energy_above_hull_meV_per_atom": 43, "magnetic_order": "none"}, "notes_on_the_results": {"notes": ["By Löwdin's projections, Bi's p orbital along the axis of Vzz holds 0.71 electrons, and the two across it 0.73 each on average. These counts move charge from anions to cations, so they compare only between sites with like neighbours, and to about 0.03 electron. In our tests an imbalance of under 0.2 electron followed the gradient poorly.", "The remaining notes are on the crystal's structure and ground state.", "The crystal's relaxation moved far from the starting structure."]}, "run_times": {"this_property": ["r²SCAN+rVV10 single point with electric field gradients (12 atoms, 120 k-points, 800 eV cutoff): 11 s on 16 vCPUs (AMD EPYC).", "r²SCAN+rVV10 single point (12 atoms, 120 k-points): 15 s on 16 vCPUs (Intel Xeon).", "Together these used 6.9 vCPU-minutes."]}}